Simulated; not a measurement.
{"formula": "Ba2SrSc2O6", "space_group": "I4/mmm", "property": "infrared spectrum", "method": {"name": "r²SCAN, from the harmonic vibrations at Γ and the Born charges", "program": "dft", "known_error": "In our tests of r²SCAN on 200 measured infrared and Raman lines of 41 crystals, half of the frequencies were within 1.6% and nine in ten within 7%, soft ones worst, but no intensity was compared with a measurement."}, "notes": ["By symmetry, the optical modes are 4A1g + B1g + 5Eg, seen in Raman spectra alone; 4A2u + 5Eu, seen in infrared spectra alone; and B2u, seen in neither.", "Only a few kinds of bond are examined in naming a mode's motion, so it may also stretch others.", "The lines are at their harmonic, transverse frequencies. Stability away from Γ wasn't calculated. Intensities are areas, averaged over directions and for a mole of the formula as it's written. A relative one has the largest as 100, and is null where symmetry forbids the line. Brackets give the direction of the field that is absorbed. Only the main shares of the kinetic energy are given.", "The remaining notes are on the crystal's structure and ground state.", "The gap in r²SCAN is typically 20 to 30% too narrow, by our tests."], "structure": {"cell": {"a": 4.109, "c": 20.813}, "sites": [["Ba", "4e", 0, 0, 0.1801], ["Sr", "2a", 0, 0, 0], ["Sc", "4e", 0, 0, 0.4031], ["O", "4e", 0, 0, 0.3082], ["O", "8g", 0, 0.5, 0.079]], "relaxed_in": "r²SCAN", "starting_structure": "a calculated one from the Open Quantum Materials Database"}, "values": {"infrared_active_lines": 9, "strongest_line_cm-1": 304, "its_intensity_km_per_mol": 3664, "total_intensity_km_per_mol": 9331, "highest_polar_longitudinal_frequency_cm-1": 662, "lines": [{"frequency_cm-1": 69, "symmetry": "Eg", "relative_intensity": null, "raman_active": true, "kinetic_energy": "Ba 80%"}, {"frequency_cm-1": 101, "symmetry": "Eu (⊥ c)", "relative_intensity": 6, "raman_active": false, "kinetic_energy": "Ba 44%, Sr 43%"}, {"frequency_cm-1": 132, "symmetry": "A1g", "relative_intensity": null, "raman_active": true, "kinetic_energy": "Ba 94%"}, {"frequency_cm-1": 137, "symmetry": "A2u (∥ c)", "relative_intensity": 12, "raman_active": false, "kinetic_energy": "Ba 45%, O 35%, Sc 17%"}, {"frequency_cm-1": 142, "symmetry": "Eg", "relative_intensity": null, "raman_active": true, "kinetic_energy": "O 54%, Sc 28%, Ba 18%"}, {"frequency_cm-1": 165, "symmetry": "Eu (⊥ c)", "relative_intensity": 27, "raman_active": false, "kinetic_energy": "O 53%, Sr 31%"}, {"frequency_cm-1": 184, "symmetry": "B2u", "relative_intensity": null, "raman_active": false, "kinetic_energy": "O 100%"}, {"frequency_cm-1": 185, "symmetry": "A2u (∥ c)", "relative_intensity": 8, "raman_active": false, "kinetic_energy": "Sr 79%"}, {"frequency_cm-1": 200, "symmetry": "A1g", "relative_intensity": null, "raman_active": true, "kinetic_energy": "Sc 63%, O 32%"}, {"frequency_cm-1": 220, "symmetry": "Eu (⊥ c)", "relative_intensity": 0, "raman_active": false, "kinetic_energy": "O 75%"}, {"frequency_cm-1": 229, "symmetry": "Eg", "relative_intensity": null, "raman_active": true, "kinetic_energy": "O 88%"}, {"frequency_cm-1": 264, "symmetry": "B1g", "relative_intensity": null, "raman_active": true, "kinetic_energy": "O 100%"}, {"frequency_cm-1": 304, "symmetry": "Eu (⊥ c)", "relative_intensity": 100, "raman_active": false, "kinetic_energy": "O 52%, Sc 47%"}, {"frequency_cm-1": 309, "symmetry": "Eg", "relative_intensity": null, "raman_active": true, "kinetic_energy": "O 56%, Sc 43%"}, {"frequency_cm-1": 392, "symmetry": "A2u (∥ c)", "relative_intensity": 22, "raman_active": false, "kinetic_energy": "O 52%, Sc 45%"}, {"frequency_cm-1": 427, "symmetry": "A1g", "relative_intensity": null, "raman_active": true, "kinetic_energy": "O 92%"}, {"frequency_cm-1": 478, "symmetry": "Eg", "relative_intensity": null, "raman_active": true, "kinetic_energy": "O 93%", "motion": "stretches Sc–O"}, {"frequency_cm-1": 483, "symmetry": "Eu (⊥ c)", "relative_intensity": 54, "raman_active": false, "kinetic_energy": "O 93%", "motion": "stretches Sc–O"}, {"frequency_cm-1": 576, "symmetry": "A2u (∥ c)", "relative_intensity": 26, "raman_active": false, "kinetic_energy": "O 85%", "motion": "stretches Sc–O"}, {"frequency_cm-1": 619, "symmetry": "A1g", "relative_intensity": null, "raman_active": true, "kinetic_energy": "O 72%, Sc 28%", "motion": "stretches Sc–O"}]}, "ground_state": {"method": "r²SCAN", "program": "dft", "energy_above_hull_meV_per_atom": 0, "magnetic_order": "none"}, "notes_on_the_results": {"notes": ["The Born charges, as means over directions and each element's atoms, are 2.58 for Ba, 2.52 for Sr, 3.56 for Sc and −2.47 for O. A line's dipole needn't follow from the mean Born charges, since their principal values run from 2.54 to 4.07 for Sc and from −3.51 to −1.91 for O."]}, "run_times": {"this_property": ["r²SCAN DFPT Γ-point phonons, permittivity and Born charges with their ground state (11 atoms, 64 k-points, further k-points of its own for the field's response): 19 s on 16 vCPUs (AMD EPYC)."]}}